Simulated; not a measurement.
{"what": "One Ne atom of 25 eV hits bare Mo(110), along the normal, as an ion from a plasma would", "aimed_at": "point 1 of an evenly scattered sequence", "series": "Other records change one of the energy, the projectile, the angle, the aim and the surface.", "method": "Born–Oppenheimer dynamics on r²SCAN forces from plane-wave PAW DFT in VASP, at a cutoff of 400 eV, with the PAW files Mo_sv_GW and Ne_GW, the Γ point, Gaussian smearing of 0.2 eV and no dipole correction. Our script moved the atoms by velocity Verlet, with a varying time step. The slab was relaxed in r²SCAN, to forces of 0.03 eV/Å, and starts at rest, with no thermal or zero-point motion. The Ne arrives as a neutral atom with 25 eV far from the surface, and stands for an ion that has been neutralised on its way in. The atoms at the slab's back are on weak springs, with friction and a mass of at least 16 daltons, so that they take up the shock as a deep solid would. Atoms over 5.4 Å to the side of the first contact have a weaker friction, which takes up what would have spread sideways, unless the projectile has touched them or they're off their sites. Spin-polarised states are tried as atoms come loose, but only for H and for those with two or more unpaired electrons when free, and not always for fast ones, which can be taken out from 1 Å beyond a bond's length. If a trial's state is lower, and the atom or group that gains the moment is loose, that gets the difference back as motion, having been pulled back by too high a state. Otherwise the difference is lost. Whatever comes clear of the slab is taken out of the cell, and its energy is corrected for the rest of its way by calculating it and the slab apart. The run ends 60 fs after the last atom had 1 eV or was on its way out, or at a limit of time or steps. It goes on for up to 510 fs after the hardest collision while a halogen, or a projectile heavier than He, is driven in and most of the energy is potential, since it may then rebound. If a bond has changed, an atom other than H is over 2 Å from its place, or the slab has gained or lost an atom, it's then relaxed with its back held, which is a sudden quench.", "surface": "The slab was cut from the bulk crystal, with 5 atomic layers. The lowest 2 are held at the bulk's places. For this impact it was repeated sideways, to 2.17 times the area. The cell is Mo₁₃₀, over 182 Å², and 8.8 Å thick. Here only 26 atoms count as its back, and the rest are free.", "known_errors": "This is one trajectory, and no yield or mean. The first collision changes smoothly with the aim and the energy, but what leaves and what damage stays can change wholly with a shift of a few tenths of an Å, as a real surface's vibrations would bring. The surface is undamaged, where one under a plasma is soon disordered. The electrons stay in their ground state, so an ion's neutralisation energy and any heating of the electrons are left out. Along the part of its path that lies no more than 1 Å outside the slab, Lindhard and Scharff's formula puts the projectile's loss to them at 0.7 eV (3% of its energy), which is only a rough guide for so slow an atom. The usual cells' sizes and frictions were tested with the learned potential NEP89 and a ZBL repulsion, on 780 impacts of Ar at 25 to 75 eV on 13 surfaces, against cells of about 800 to 1,500 atoms, which for the amorphous ones were wider but no deeper. The projectile's fate was the same in 97%, and the energy that it kept differed by a mean 0.4% of the impact's. Where either cell lost an atom off its top, both lost as many in about 70%. The counts of broken bonds differed by 28% of their mean. In r²SCAN this method passed our check against measured scattering and trapping of noble gases on Pt and W, which doesn't test damage or sputtering. For Xe of 4 to 14 eV on Pt(111), the 89 of 96 trajectories that left at the measured angles lost a mean 47% of their energy, against 53% measured at 800 K (Rettner, Barker and Bethune, Phys. Rev. Lett. 67, 2183 (1991), read off a later replot). Their mean error was 11% of the loss, and 34% of its larger changes, of which 94% had the right sign. That met the mark that we had set beforehand. Of He atoms of 8, 15 and 25 eV on W(100), in a narrower cell of 64 atoms with the c(2×2) reconstruction, 0 of 32, 4 of 32, 9 of 32 weren't reflected, which a thin slab and a short run overstate, against 1%, 6%, 20% measured (van Gorkum and Kornelsen, Radiat. Eff. 52, 25 (1980)). That met the mark that we had set beforehand.", "depths": "Depths count down from the host's top, which is the highest atom of its own elements in the slab at rest, outside any loose molecule, and are negative above that. Bonds are judged by distance.", "first_atoms_near_the_line_of_flight_in_r²SCAN": [{"atom": "Mo", "depth_Å": 0.0, "off_the_line_by_Å": 0.87, "bonded_to": "10 Mo", "its_shortest_bond_Å": 2.64, "Bader_charge_e": -0.06}, {"atom": "Mo", "depth_Å": 2.12, "off_the_line_by_Å": 0.84, "bonded_to": "14 Mo", "its_shortest_bond_Å": 2.64, "Bader_charge_e": 0.06}, {"atom": "Mo", "depth_Å": 4.37, "off_the_line_by_Å": 0.87, "bonded_to": "14 Mo", "its_shortest_bond_Å": 2.72, "Bader_charge_e": 0.02}, {"atom": "Mo", "depth_Å": 6.62, "off_the_line_by_Å": 0.84, "bonded_to": "14 Mo", "its_shortest_bond_Å": 2.64, "Bader_charge_e": 0.05}], "outcome_in_r²SCAN": "The Ne is reflected, and keeps 14.16 eV (56.6% of its energy). Nothing else leaves within 299 fs. No bond is left broken or new.", "the_trajectory_in_r²SCAN": {"fs": 299, "steps": 106, "the_projectile's_greatest_depth_Å": -0.83, "its_closest_approaches_Å": {"Mo": 1.41}, "what_came_clear": [{"what": "Ne", "through": "the top", "clear_after_fs": 70, "kinetic_energy_far_away_eV": 14.16, "degrees_from_the_normal": 39, "turned_by_degrees": 141, "cost_of_the_rest_of_its_way_when_taken_out_eV": 0.02}], "greatest_kinetic_energy_of_one_of_the_slab's_atoms_eV": {"Mo": {"in_the_trajectory": 6.89, "from_a_head-on_collision_of_two_free_atoms": 14.36}}, "where_the_energy_is_at_the_end_eV": {"the_motion_of_all_that_left": 14.16, "the_motion_of_all_that_stayed": 2.82, "potential_energy": 4.77, "taken_up_by_friction": 3.21, "lost_in_changes_of_electronic_state": 0.0, "lost_by_the_total's_error": 0.04}, "some_steps": {"columns": ["fs", "the projectile's depth, Å", "its kinetic energy, eV", "its nearest atom, Å", "the slab's kinetic energy, eV", "the potential energy, eV"], "rows": [[0.8, -3.62, 25.03, "Mo 3.72", 0.0, -0.02], [5.0, -2.97, 24.97, "Mo 3.09", 0.0, 0.03], [9.3, -2.32, 24.61, "Mo 2.48", 0.0, 0.36], [13.5, -1.67, 22.41, "Mo 1.89", 0.01, 2.48], [19.6, -0.97, 7.2, "Mo 1.41", 2.0, 15.87], [27.0, -0.84, 11.01, "Mo 1.84", 7.16, 6.77], [33.5, -1.02, 9.78, "Mo 1.75", 7.58, 7.61], [45.8, -1.93, 13.67, "Mo 2.48", 5.57, 5.74], [51.4, -2.42, 14.08, "Mo 2.94", 5.08, 5.8], [57.0, -2.93, 14.21, "Mo 3.20", 5.24, 5.48], [68.1, -3.94, 14.19, "Mo 3.99", 4.88, 5.8], [112.5, null, null, null, 2.82, 7.71], [280.5, null, null, null, 2.97, 4.86]]}}, "the_hardest_collision": {"about": "The step with the greatest force on the projectile, before anything had left. Its potential energy counts from the slab at rest and the projectile far away, and is a single point in each method on r²SCAN's structures. ", "fs": 19.6, "depth_Å": -0.97, "nearest_atom": "Mo", "distance_Å": 1.41, "r²SCAN_force_eV_per_Å": 56.0, "the_projectile's_kinetic_energy_eV": 7.2, "potential_energy_eV": {"r²SCAN": 15.87, "r²SCAN+rVV10": 15.74, "PBEsol": 15.27, "RPBE": 16.45}, "the_methods'_spread": "1.18 eV, which is 5% of the impact's energy"}, "starting_structure": {"about": "36 atoms at and beneath the first contact, relaxed in r²SCAN. All places are in Cartesian Å, with x and y from the aim, and z from the host's top. The line of flight crosses x = y = 0 at z = 2.00.", "cell": [[8.532, -10.725, 0.0], [13.745, 4.022, 0.0], [0.0, 0.0, 22.8]], "atoms": ["Mo -0.59 -0.64 0.00", "Mo -0.11 2.04 0.00", "Mo 2.26 0.70 0.00", "Mo 1.78 -1.98 0.00", "Mo -2.95 0.70 0.00", "Mo -1.06 -3.32 0.00", "Mo -3.43 -1.98 0.00", "Mo -2.48 3.38 0.00", "Mo 2.73 3.38 0.00", "Mo 4.63 -0.64 0.00", "Mo 0.36 4.72 0.00", "Mo 1.31 -4.66 0.00", "Mo 4.15 -3.32 0.00", "Mo 5.10 2.04 0.00", "Mo -5.33 2.04 0.00", "Mo -5.80 -0.64 0.00", "Mo 0.84 0.03 -2.12", "Mo -1.53 1.37 -2.12", "Mo -2.01 -1.31 -2.12", "Mo 0.36 -2.65 -2.12", "Mo 1.31 2.71 -2.12", "Mo 3.21 -1.31 -2.12", "Mo 3.68 1.37 -2.12", "Mo -1.06 4.05 -2.12", "Mo -4.38 0.03 -2.12", "Mo -2.48 -3.99 -2.12", "Mo -3.90 2.71 -2.12", "Mo 2.73 -3.99 -2.12", "Mo -0.11 -5.33 -2.12", "Mo -0.59 -0.64 -4.37", "Mo -0.11 2.04 -4.37", "Mo 2.26 0.70 -4.37", "Mo 1.78 -1.98 -4.37", "Mo -2.96 0.70 -4.37", "Mo -1.06 -3.32 -4.37", "Mo -3.43 -1.98 -4.37"]}, "run_times": ["r²SCAN relaxation in VASP, 2 runs (130 atoms): 4,029 to 4,378 s each on 32 vCPUs (AMD EPYC).", "single points of a free atom or molecule in VASP, in several spin states (r²SCAN) (1 atoms): 35 s on 16 vCPUs (AMD EPYC).", "a leg of a r²SCAN trajectory in VASP, 4 runs (131 atoms): 12,286 to 13,285 s each on 32 vCPUs (AMD EPYC, Intel Xeon).", "single points in VASP (r²SCAN, r²SCAN+rVV10, PBEsol, RPBE), 2 runs (130 to 131 atoms): 1,380 to 2,795 s each on 32 vCPUs (AMD EPYC).", "single points of a free atom or molecule in VASP, in several spin states (r²SCAN, r²SCAN+rVV10, PBEsol, RPBE) (1 atoms): 72 s on 16 vCPUs (AMD EPYC).", "r²SCAN single point in VASP, with Bader's charges by critic2 (130 atoms): 1,314 s on 32 vCPUs (AMD EPYC)."]}